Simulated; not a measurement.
{"formula": "NdPO4", "space_group": "P2_1/c", "property": "relaxed structure and ground state", "method": {"name": "LAK", "program": "VASP 6.6.1", "in_general": "The crystal is relaxed with density functional theory in VASP, a plane-wave PAW code, using LAK, a meta-GGA functional, with spin. DFT starts from a learned potential's guess (PET-MAD or PET-OMat) where that lies near the starting structure, and from the starting structure too where the guess goes far. A few collinear magnetic orders are tried wherever a moment survives, and the relaxation keeps the starting symmetry unless such an order lowers it. All this is at 0 K, for perfectly ordered crystals, without zero-point energy, spin–orbit coupling, a Hubbard U or long-range dispersion forces. VASP gives the energies, forces and stresses, and our own optimiser moves the atoms and the cell, with the stress corrected for the finite cutoff.", "caveats": ["Holding 4f in the core can leave false steps in formation energy against La and Lu, which keep it in the valence. We haven't measured them in LAK. A frozen 4f shell overstates the lanthanides' contraction. In our r²SCAN tests against measured cells, insulators' volumes were typically 2% too large with Pr or Nd and 1 to 2% too small with Dy to Tm, against 0.5% too large with Y, La or Lu.", "Our PAW files hold the 4f electrons of Nd in the core, as those of a trivalent ion, so its 4f moments and levels are left out unless a method treats that shell by name."]}, "notes": ["Nd is calculated as trivalent, with its 4f electrons held in the core, so their moment and levels are left out.", "Holding 4f in the core can leave false steps in formation energy against La and Lu, which keep it in the valence. We haven't measured them in LAK. A frozen 4f shell overstates the lanthanides' contraction. In our r²SCAN tests against measured cells, insulators' volumes were typically 2% too large with Pr or Nd and 1 to 2% too small with Dy to Tm, against 0.5% too large with Y, La or Lu."], "values": {"volume_Å3_per_atom": 12.49, "density_g_per_cm3": 5.3, "formation_energy_eV_per_atom": -3.291, "band_gap_eV": 6.32, "least_direct_gap_eV": 6.36, "magnetic_order_without_4f_moments": "none"}, "structure": {"cell": {"a": 6.454, "b": 7.023, "c": 8.199, "beta": 126.25}, "sites": [["Nd", "4e", 0.1836, 0.1578, 0.2818], ["P", "4e", 0.3095, 0.6616, 0.1975], ["O", "4e", 0.1192, 0.6688, 0.6192], ["O", "4e", 0.1913, 0.5059, 0.2506], ["O", "4e", 0.3354, 0.6033, 0.0295], ["O", "4e", 0.4153, 0.2112, 0.1248]], "relaxed_in": "LAK", "starting_structure": "a measured one from the Crystallography Open Database", "before_relaxation": {"space_group": "P2_1/c", "cell": {"a": 6.405, "b": 6.95, "c": 8.123, "beta": 126.33}, "sites": [["Nd", "4e", 0.1823, 0.1581, 0.2818], ["P", "4e", 0.309, 0.6626, 0.1963], ["O", "4e", 0.1172, 0.6669, 0.6185], ["O", "4e", 0.1928, 0.5046, 0.2498], ["O", "4e", 0.3326, 0.604, 0.0253], ["O", "4e", 0.4122, 0.2153, 0.1249]]}}, "measured": ["Measured at an unlisted temperature: a = 6.405 Å, b = 6.950 Å, c = 8.123 Å and β = 126.33° (Ni et al., American Mineralogist 80, 21, 1995; COD 9001650). The relaxed volume is 2.9% larger. In the measured cell, the relaxed fractional coordinates put every atom within 0.04 Å of its measured place."], "notes_on_the_results": {"notes": ["Relaxed NdPO₄: space group P2_1/c, 24 atoms in the primitive cell, 12.49 Å³ per atom, 5.30 g/cm³", "Neighbours: Nd has 9 O at 2.45 to 2.80 Å [1 more O at 3.23 Å]. P has 4 O (1 at 1.53, 2 at 1.54 and 1 at 1.55 Å). O1 has 1 P at 1.55 Å and 3 Nd (1 at 2.56, 1 at 2.65 and 1 at 2.80 Å). O2 has 1 P at 1.54 Å and 2 Nd at 2.46 and 2.51 Å. O3 has 1 P at 1.54 Å and 2 Nd at 2.47 and 2.55 Å. O4 has 1 P at 1.53 Å and 2 Nd at 2.45 and 2.51 Å.", "Formation energy: −3.291 eV per atom, from double hcp Nd (space group P6_3/mmc, with weak antiferromagnetic 5d moments in LAK), black P (space group Cmce; measured enthalpies start from red P or else from white P, which lies higher) and O₂ molecules.", "Magnetism: no moments survive from a start with parallel spins. Nd's 4f moment is left out, since its 4f electrons are held in the core.", "Band gap (LAK): 6.32 eV, indirect, from the zone-boundary point k = (0.5, 0, 0) to Γ. The least direct gap is 6.36 eV, at Γ. Here k is in the reciprocal axes of the conventional cell."]}, "run_times": {"this_calculation": ["The learned potential PET-OMat, first guess at the structure, which DFT may not use (24 atoms): 10 s on 4 vCPUs (Intel Xeon).", "VASP, LAK single point (24 atoms, 3×3×3 k-mesh, spin-polarised, light settings): 6.6 min on 4 vCPUs (Intel Xeon).", "VASP, LAK single point (24 atoms, 72 k-points): 3.2 min on 16 vCPUs (AMD EPYC).", "The learned potential PET-OMat, finite-difference Hessian to precondition DFT's relaxation (24 atoms): 15 s on 4 vCPUs (AMD EPYC).", "VASP, LAK relaxation (24 atoms, 3×3×3 k-mesh, 4 steps): 6.5 min on 16 vCPUs (AMD EPYC).", "VASP, LAK single point with band energies (24 atoms, 36 k-points, bands at 120 k-points): 12 min on 16 vCPUs (AMD EPYC).", "Together these used 6.1 vCPU-hours."]}}